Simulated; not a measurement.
{"formula": "Mg2InSn2", "space_group": "P4/mbm", "property": "relaxed structure and formation energy", "method": {"name": "r²SCAN", "program": "dft", "known_error": "On alloys and other crystals with few anions or none in our tests, it missed measured formation enthalpies by 0.05 eV per atom and volumes by 1.5% on average. Its competing phases and elements may have used any of our builds. Put on one zero, their energies agreed within 0.13 meV per atom in nine of ten, but about one magnetic run in fifty ended in another state."}, "notes": ["A learned potential took the relaxation's first steps, and DFT finished it. No distortion of lower symmetry was looked for, except any that an order of spins or orbitals brings, so the crystal may be unstable against one.", "The values with spin–orbit coupling rest on a further run, with no atom moved. All the others leave it out.", "The hull is built from a list of measured and predicted phases of these elements, in the same method. Most of those were relaxed by a learned potential and then loosely by DFT, which in a few left the potential's cell as it was.", "The states at the Fermi level are averaged over about 0.1 eV.", "The formation energy is relative to hcp Mg, tetragonal In and grey Sn.", "r²SCAN puts grey tin, the reference for Sn, about 0.1 eV per atom too far below white tin, the metal (against the real difference in Mehl et al., arXiv:2010.07168). So a metal's formation energy can be about 0.1 eV too high for each Sn atom, as our fit to measured intermetallics also finds, with a wide scatter. That changes its energy above the hull only where elemental Sn is a competing phase."], "structure": {"cell": {"a": 8.868, "c": 3.19}, "sites": [["Mg", "4g", 0.1307, 0.6307, 0], ["In", "2a", 0, 0, 0], ["Sn", "4h", 0.3339, 0.8339, 0.5]], "relaxed_in": "r²SCAN", "before_relaxation": {"source": "a calculated one from the Alexandria database", "space_group": "P4/mbm", "cell": {"a": 9.025, "c": 3.148}, "sites": [["Mg", "4g", 0.1344, 0.6344, 0], ["In", "2a", 0, 0, 0], ["Sn", "4h", 0.338, 0.838, 0.5]]}}, "values": {"formation_energy_eV_per_atom": -0.02, "energy_above_hull_meV_per_atom": 137, "cohesive_energy_eV_per_atom": 2.49, "band_gap_eV": 0.0, "states_at_fermi_level_per_eV_per_atom": 0.34, "unenhanced_sommerfeld_coefficient_mJ_per_K2_per_mol_of_atoms": 0.79, "density_g_per_cm3": 5.31, "volume_Å3_per_atom": 25.09, "magnetic_order": "none", "formation_energy_with_spin_orbit_eV_per_atom": -0.019, "band_gap_with_spin_orbit_eV": 0.0, "states_at_fermi_level_with_spin_orbit_per_eV_per_atom": 0.34, "dimensions_of_bonding": 3, "is_polar": false, "nearest_neighbours_Å": {"Mg–Sn": 3.01, "In–In": 3.19}, "neighbours": {"Mg": "6 Sn (2 at 3.01 and 4 at 3.09 Å), 3 Mg (2 at 3.19 and 1 at 3.28 Å) and 2 In at 3.47 Å", "In": "2 In at 3.19 Å, 4 Mg at 3.47 Å and 8 Sn at 3.67 Å", "Sn": "6 Mg (2 at 3.01 and 4 at 3.09 Å), 2 Sn at 3.19 Å and 4 In at 3.67 Å"}, "lowest_mixture_of_other_formulas": [{"formula": "Mg2Sn", "space_group": "Fm-3m", "share_of_atoms": 0.6, "formation_energy_eV_per_atom": -0.26, "structure_is_from": "the Materials Project"}, {"formula": "In", "share_of_atoms": 0.2}, {"formula": "Sn", "share_of_atoms": 0.2}], "energy_above_that_mixture_meV_per_atom": 137}, "notes_on_the_results": {"notes": ["Another structure of this formula, one from Alexandria in space group P4/mbm too but with its atoms arranged differently, lies 48 meV per atom below the crystal. That structure has a formation energy of −0.068 eV per atom and 24.8 Å³ per atom, and is listed with 10 atoms in its primitive cell. On its own mesh of k-points, that structure's gap is zero in r²SCAN.", "No moments survive from a start with parallel spins."]}, "run_times": {"relaxation_and_ground_state": ["The learned potential PET-MAD, first guess at the structure, which DFT may not use (10 atoms): 12 s on 4 vCPUs (Intel Xeon).", "r²SCAN single point, 3 runs (10 atoms): from 6 s (126 k-points, light settings) to 15 s (63 k-points, spin-polarised) on 4 vCPUs (AMD EPYC), summing to 33 s.", "r²SCAN relaxation (10 atoms, 144 k-points, 5 steps): 12 s on 4 vCPUs (AMD EPYC).", "r²SCAN relaxation (10 atoms, 352 k-points, 4 steps): 8 s on 16 vCPUs (AMD EPYC).", "r²SCAN single point with band energies (10 atoms, 192 k-points, bands at 118 k-points): 5 s on 16 vCPUs (AMD EPYC).", "r²SCAN single point with density of states (10 atoms, 108 k-points, 864-point k-mesh for the density of states): 7 s on 16 vCPUs (AMD EPYC).", "r²SCAN+SOC single point with density of states (10 atoms, 108 k-points, 864-point k-mesh for the density of states): 15 s on 16 vCPUs (AMD EPYC).", "Together these used 13 vCPU-minutes."]}}